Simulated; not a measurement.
{"formula": "C8H20Br2N2", "space_group": "P2_1/c", "property": "Bader charges", "method": {"name": "r²SCAN+rVV10, with Bader's analysis of the density", "program": "our DFT code", "known_error": "In our tests on over 100 crystals, our DFT code's and VASP's mean charges of an element differed by 0.01 e in the median, and by about 0.3 e at most, in perchlorates, where our DFT code's match a calculation with all the electrons."}, "notes": ["Sites are numbered by element in the order of the structure's list, and are given only where an element's atoms differ by 0.05 e or more.", "A Bader charge is not an oxidation state: in a salt it's usually smaller, and in an alloy it also counts how the atoms share the space.", "Our own script averages the atoms' charges, and gives any maximum of the density on a bond between two like atoms of a non-metal or metalloid to those atoms.", "The remaining notes are on the crystal's structure and ground state.", "In a crystal of molecules, the gap in r²SCAN+rVV10 was typically 35 to 45% narrower than by G₀W₀ in our tests."], "values": {"mean_charges_e": {"C": 0.21, "H": 0.1, "N": -1.04, "Br": -0.76}, "charges_of_unlike_sites_e": {"C1": 0.23, "C2": 0.19, "C3": 0.18, "C4": 0.24, "H1": 0.09, "H2": 0.09, "H3": 0.08, "H4": 0.09, "H5": 0.1, "H6": 0.12, "H7": 0.1, "H8": 0.1, "H9": 0.12, "H10": 0.07}, "mean_basin_volumes_Å3": {"C": 8.5, "H": 5.5, "N": 7.2, "Br": 39.5}}, "structure": {"cell": {"a": 5.852, "b": 8.365, "c": 11.067, "beta": 92.42}, "sites": [["C", "4e", 0.1111, 0.0707, 0.1051], ["C", "4e", 0.1297, 0.2458, 0.4296], ["C", "4e", 0.1383, 0.6957, 0.913], ["C", "4e", 0.2059, 0.5757, 0.5453], ["H", "4e", -0.0062, 0.0394, 0.1757], ["H", "4e", 0.0041, 0.624, 0.8682], ["H", "4e", 0.0213, 0.1683, 0.3725], ["H", "4e", 0.2142, 0.1661, 0.8744], ["H", "4e", 0.2406, 0.6244, 0.9775], ["H", "4e", 0.2515, 0.1412, 0.1457], ["H", "4e", 0.2557, 0.1751, 0.4817], ["H", "4e", 0.2468, 0.7479, 0.3477], ["H", "4e", 0.2951, 0.6504, 0.6132], ["H", "4e", 0.3238, 0.545, 0.475], ["N", "4e", 0.0228, 0.6757, 0.4826], ["Br", "4e", 0.3996, 0.515, 0.2008]], "relaxed_in": "r²SCAN+rVV10", "starting_structure": "a measured one from the Crystallography Open Database"}, "ground_state": {"method": "r²SCAN+rVV10", "program": "our DFT code", "energy_above_hull_meV_per_atom": 132, "magnetic_order": "none"}, "run_times": {"this_property": ["Our DFT code, r²SCAN+rVV10 single point with Bader charges (64 atoms, 90 k-points): 30 s on 16 vCPUs (AMD EPYC)."]}}